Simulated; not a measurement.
{"material": "amorphous SiO₂/largely crystalline HfO₂ with an oxide layer of 75% Ac and 25% Gd", "family": "dipole layers between amorphous silica and largely crystalline hafnia", "design": {"dopant": "Gd", "codopant": "Ac", "share": 75}, "added_cations_1e14_per_cm2": {"Ac": 5.44, "Gd": 1.81}, "method": "Learned potentials made this structure. NEP89 quenched the two films, and PET-MAD relaxed them, and then, with every mass set to 25 u, melted the middle of the stack at 5000 K, held it at 3200 K for 4.5 ps, cooled it to 1400 K in 9 ps and then to 100 K, and relaxed it. r²SCAN in VASP at 420 eV (PAW, Γ point, dipole correction) then relaxed it for up to 12 steps, towards 0.12 eV/Å. Atoms tagged 0 stayed where the potentials put them, and those tagged 2 moved as one body. A threshold shift is the vacuum step of a blank, which is the same stack with a layer of HfO₂, less this stack's. The learned potential is poor for open 4f shells, so it melted Y in place of Gd, and only the DFT relaxation tells the two apart. There Gd is trivalent, with its 4f electrons held in the core, so their levels are left out of the gap. Our DFT code has no PAW file of Eu, Gd or Yb with 4f in the core, so VASP calculated these cells. The undoped ones are our DFT code's.", "check_against_measurements": "This method missed its check: for six elements, differences between mean shifts were 0.32 V off, where 0.25 was allowed and predicting no change gives 0.44. That supports a large change's direction, and not its size. The other quantities are unchecked. No measured shift was compared for Ac. Measured with Gd alone, in other stacks: about −0.35 V from a cap of unknown dose, though +0.11 V without the gate's silicon overlayer (Caraveo-Frescas et al., Applied Physics Letters, 2012).", "limits": "There is no silicon channel, gate metal or fixed charge, and the layer was put at the interface by hand. The potentials have no explicit long-range electrostatics. PET-MAD's energies favour large dipoles more than r²SCAN's do, so it probably exaggerates differences between layers. The slab's free faces can set its gap. The melt's height is fixed by an assumed volume for each oxide, which the added thickness mostly repeats.", "note": "This is one small glass. Its step scatters from glass to glass by 0.6 to 1.2 V, depending on the layer, so only the mean of many is a prediction. A state's shares are of its weight inside VASP's PAW spheres, and another division would give other shares.", "zero_of_the_shifts": "The blank only adds HfO₂ to HfO₂, which should shift nothing, yet its vacuum step lies 0.26 ± 0.05 V from that of the stack with no layer, for an unknown cause. So the zero of these shifts is unsure by about that much, and those from the blank were mostly more negative than the measured ones.", "threshold_shift_of_all_cells_V": {"mean": -0.62, "standard_error": 0.065, "cells": 128, "mean_from_the_stack_with_no_layer": -0.355}, "r2SCAN": {"vacuum_step_hafnia_less_silica_eV": -1.102, "slab_gap_eV": 4.125, "highest_filled_state_shares": {"O": 0.93, "Si": 0.0, "Hf": 0.02, "Ac": 0.04, "Gd": 0.01}, "lowest_empty_state_shares": {"O": 0.16, "Si": 0.0, "Hf": 0.84, "Ac": 0.01, "Gd": 0.0}, "threshold_shift_V": -0.822, "largest_force_left_eV_per_angstrom": 0.177, "dopants": {"Ac": {"effective_coordination_number": 5.75, "oxygen_bond_angstrom": 2.549, "share_of_its_oxygens_on_Si": 0.38, "share_of_its_oxygens_on_Hf": 0.59}, "Gd": {"effective_coordination_number": 5.32, "oxygen_bond_angstrom": 2.3, "share_of_its_oxygens_on_Si": 0.42, "share_of_its_oxygens_on_Hf": 0.58}}, "Si_O_Si_bridges": 42, "oxygens_on_one_Si": 12, "O_O_bonds": 0}, "structure_from_the_learned_potentials": {"cell_angstrom": [10.5, 10.5, 30.0], "elements": "O O O O O Si O Si O O O O Si O Si O Si O Si O O O O Si O Si Si Si O Si O O O Si O Si Si O Si Si O O Si O O Si O Si O O O O O O O Si Si O O O O Si O O O O O O Si O O Si O O O O Hf O Hf Hf Hf Hf O O O O O O O Hf O O O O O O Hf O Hf Hf O O O O O O Hf O O O O Hf O Hf O O O Hf O Hf O O O O Hf O O O O O Hf Hf Hf O O Hf Hf O O Hf O Hf Hf Hf Ac Ac O Ac O O O Ac O Ac O Gd Ac Gd O O O O O O", "tags": "11101000101010011001111111101001000111111101001000110011101000000100001011211122222121222121112122121111212211212121222222112212221211111211211211111111111111111111", "positions_angstrom": [[2.336, 3.879, 11.918], [2.181, 7.95, 10.164], [5.518, 7.941, 11.491], [7.817, 4.798, 8.137], [5.511, 5.356, 17.008], [1.522, 1.25, 6.386], [5.402, 3.393, 7.88], [4.64, 0.647, 6.517], [10.26, 8.908, 15.877], [2.52, 8.545, 5.566], [3.667, 4.299, 9.901], [1.077, 5.396, 6.867], [5.158, 10.358, 9.446], [9.558, 6.74, 8.098], [8.636, 4.002, 6.981], [9.414, 1.276, 9.629], [1.389, 6.857, 11.066], [3.071, 0.876, 6.272], [10.462, 2.067, 8.74], [1.647, 10.317, 12.486], [10.424, 7.377, 11.577], [7.441, 6.821, 9.666], [4.23, 4.993, 13.52], [8.94, 7.563, 12.242], [9.932, 4.342, 12.838], [0.871, 0.574, 13.64], [6.455, 0.043, 14.796], [1.106, 8.886, 6.284], [8.13, 6.146, 12.362], [4.436, 5.568, 5.885], [0.708, 10.421, 5.823], [0.993, 2.964, 9.783], [4.964, 9.688, 5.884], [10.241, 6.297, 6.679], [1.336, 2.779, 5.781], [9.253, 9.343, 14.752], [2.037, 4.066, 10.324], [7.582, 3.446, 11.976], [2.701, 5.021, 13.018], [8.653, 4.656, 11.873], [1.325, 5.528, 10.153], [9.176, 4.963, 10.335], [2.011, 4.146, 6.413], [9.789, 0.046, 13.734], [1.316, 8.785, 7.91], [4.153, 4.334, 8.365], [0.687, 2.18, 13.436], [5.995, 3.208, 6.356], [0.04, 7.7, 5.901], [4.352, 5.691, 7.506], [8.912, 8.1, 13.755], [3.866, 5.742, 19.065], [7.597, 3.036, 6.25], [9.241, 5.176, 6.011], [3.546, 9.911, 9.684], [0.314, 3.65, 14.021], [6.729, 8.056, 10.458], [9.753, 3.099, 7.722], [1.58, 0.336, 15.094], [5.626, 4.54, 5.491], [3.855, 8.33, 7.805], [4.02, 8.399, 6.175], [4.667, 7.1, 5.439], [5.421, 1.825, 5.752], [1.115, 1.322, 7.931], [5.579, 0.653, 10.794], [2.792, 3.655, 7.766], [5.012, 0.698, 8.102], [2.661, 8.774, 8.827], [3.067, 4.83, 5.371], [2.307, 6.505, 12.391], [8.626, 5.834, 9.067], [6.731, 1.066, 13.576], [5.849, 0.407, 21.026], [2.278, 2.066, 24.628], [2.015, 2.208, 17.131], [3.975, 9.663, 20.581], [3.161, 7.052, 15.78], [7.527, 8.464, 24.201], [2.276, 5.877, 23.105], [0.527, 8.465, 24.203], [0.527, 3.213, 24.203], [7.528, 6.99, 22.813], [9.053, 0.412, 20.829], [0.526, 9.715, 22.618], [5.791, 0.812, 16.126], [0.528, 1.742, 22.813], [5.778, 7.318, 24.627], [0.528, 4.465, 22.62], [5.576, 6.659, 18.593], [9.275, 9.758, 24.574], [4.135, 0.367, 18.964], [1.98, 5.593, 20.971], [6.784, 3.587, 15.27], [9.276, 2.066, 24.626], [2.478, 3.157, 20.529], [4.028, 8.463, 24.204], [7.526, 1.741, 22.812], [5.86, 3.371, 16.95], [5.776, 5.877, 23.105], [6.098, 3.265, 20.452], [0.533, 1.874, 19.644], [5.74, 5.756, 20.965], [5.289, 8.5, 19.544], [2.277, 7.317, 24.629], [7.146, 10.479, 18.732], [5.776, 0.628, 23.102], [9.277, 7.316, 24.628], [3.966, 1.316, 13.8], [2.347, 8.475, 20.412], [4.025, 4.463, 22.622], [0.538, 10.274, 20.293], [7.526, 9.714, 22.617], [3.314, 1.239, 15.689], [4.025, 9.713, 22.62], [1.678, 4.603, 14.248], [2.274, 9.758, 24.577], [2.276, 0.628, 23.103], [0.527, 6.991, 22.814], [9.277, 0.629, 23.102], [5.777, 2.068, 24.628], [5.776, 4.509, 24.579], [4.15, 3.142, 18.581], [9.446, 5.644, 20.978], [7.527, 3.213, 24.203], [4.027, 1.741, 22.814], [0.5, 4.41, 18.663], [4.027, 6.99, 22.817], [7.525, 4.464, 22.62], [2.274, 4.508, 24.58], [7.618, 4.781, 20.52], [9.277, 5.878, 23.104], [5.463, 9.919, 17.69], [1.428, 7.033, 18.016], [3.657, 9.983, 16.596], [2.589, 1.746, 19.012], [4.193, 4.264, 20.394], [9.276, 4.507, 24.576], [2.384, 0.508, 20.956], [7.29, 1.628, 20.018], [5.777, 9.759, 24.576], [1.085, 7.044, 19.917], [0.464, 3.812, 20.532], [4.027, 3.213, 24.204], [5.261, 6.934, 14.938], [3.952, 9.821, 12.358], [7.443, 6.249, 19.111], [2.486, 4.992, 16.995], [8.833, 3.137, 20.271], [4.211, 3.093, 15.771], [7.856, 9.919, 15.376], [8.033, 1.036, 11.49], [1.283, 10.278, 18.458], [7.783, 8.698, 20.402], [10.212, 3.572, 15.498], [1.732, 8.816, 16.715], [9.848, 2.434, 17.476], [5.467, 3.021, 13.731], [10.117, 8.446, 20.071], [7.346, 2.579, 18.128], [8.075, 8.655, 11.337], [5.512, 9.311, 14.309], [5.851, 8.056, 17.095], [6.284, 9.175, 9.321]]}, "structure_after_r2SCAN": {"cell_angstrom": [10.5, 10.5, 30.0], "elements": "O O O O O Si O Si O O O O Si O Si O Si O Si O O O O Si O Si Si Si O Si O O O Si O Si Si O Si Si O O Si O O Si O Si O O O O O O O Si Si O O O O Si O O O O O O Si O O Si O O O O Hf O Hf Hf Hf Hf O O O O O O O Hf O O O O O O Hf O Hf Hf O O O O O O Hf O O O O Hf O Hf O O O Hf O Hf O O O O Hf O O O O O Hf Hf Hf O O Hf Hf O O Hf O Hf Hf Hf Ac Ac O Ac O O O Ac O Ac O Gd Ac Gd O O O O O O", "tags": "11101000101010011001111111101001000111111101001000110011101000000100001011211122222121222121112122121111212211212121222222112212221211111211211211111111111111111111", "positions_angstrom": [[2.315, 3.9, 11.889], [2.178, 7.955, 10.149], [5.487, 7.883, 11.438], [7.817, 4.798, 8.137], [5.566, 5.328, 16.848], [1.522, 1.25, 6.386], [5.402, 3.393, 7.88], [4.64, 0.647, 6.517], [10.355, 8.924, 15.779], [2.52, 8.545, 5.566], [3.67, 4.287, 9.894], [1.077, 5.396, 6.867], [5.152, 10.349, 9.442], [9.558, 6.74, 8.098], [8.636, 4.002, 6.981], [9.419, 1.238, 9.577], [1.363, 6.851, 11.007], [3.071, 0.876, 6.272], [10.462, 2.067, 8.74], [1.598, 10.455, 12.232], [10.384, 7.37, 11.457], [7.439, 6.819, 9.64], [4.273, 5.034, 13.364], [8.933, 7.556, 12.187], [9.959, 4.406, 12.795], [0.894, 0.62, 13.481], [6.542, 0.058, 14.696], [1.106, 8.886, 6.284], [8.108, 6.15, 12.33], [4.436, 5.568, 5.885], [0.708, 10.421, 5.823], [0.981, 2.967, 9.771], [4.964, 9.688, 5.884], [10.241, 6.297, 6.679], [1.336, 2.779, 5.781], [9.328, 9.349, 14.674], [2.027, 4.066, 10.301], [7.573, 3.464, 11.95], [2.721, 5.061, 12.959], [8.65, 4.66, 11.857], [1.338, 5.532, 10.077], [9.181, 4.965, 10.321], [2.011, 4.146, 6.413], [9.833, 0.038, 13.625], [1.316, 8.785, 7.91], [4.153, 4.334, 8.365], [0.668, 2.231, 13.436], [5.995, 3.208, 6.356], [0.04, 7.7, 5.901], [4.352, 5.691, 7.506], [8.992, 8.085, 13.696], [4.009, 5.696, 18.911], [7.597, 3.036, 6.25], [9.241, 5.176, 6.011], [3.544, 9.908, 9.665], [0.332, 3.722, 13.986], [6.704, 8.039, 10.427], [9.753, 3.099, 7.722], [1.727, 0.28, 14.849], [5.626, 4.54, 5.491], [3.855, 8.33, 7.805], [4.02, 8.399, 6.175], [4.667, 7.1, 5.439], [5.421, 1.825, 5.752], [1.115, 1.322, 7.931], [5.558, 0.623, 10.796], [2.792, 3.655, 7.766], [5.012, 0.698, 8.102], [2.661, 8.774, 8.827], [3.067, 4.83, 5.371], [2.25, 6.525, 12.349], [8.626, 5.834, 9.067], [6.849, 1.096, 13.51], [5.994, 0.421, 20.83], [2.43, 2.074, 24.405], [2.115, 2.208, 16.966], [4.06, 9.61, 20.376], [3.279, 7.074, 15.557], [7.68, 8.472, 23.978], [2.428, 5.886, 22.883], [0.679, 8.473, 23.981], [0.68, 3.222, 23.98], [7.68, 6.999, 22.59], [9.202, 0.418, 20.63], [0.679, 9.724, 22.396], [5.902, 0.873, 16.011], [0.68, 1.75, 22.59], [5.931, 7.327, 24.404], [0.68, 4.474, 22.398], [5.692, 6.633, 18.416], [9.427, 9.766, 24.351], [4.254, 0.322, 18.802], [2.115, 5.61, 20.799], [6.828, 3.696, 15.05], [9.428, 2.074, 24.404], [2.649, 3.149, 20.336], [4.18, 8.472, 23.981], [7.678, 1.749, 22.59], [5.944, 3.35, 16.723], [5.929, 5.886, 22.882], [6.256, 3.271, 20.302], [0.704, 1.883, 19.493], [5.91, 5.758, 20.76], [5.393, 8.471, 19.374], [2.429, 7.325, 24.406], [7.241, 10.512, 18.54], [5.928, 0.636, 22.88], [9.429, 7.325, 24.406], [4.059, 1.326, 13.639], [2.413, 8.464, 20.236], [4.177, 4.472, 22.399], [0.688, 10.256, 20.096], [7.679, 9.723, 22.394], [3.388, 1.269, 15.509], [4.177, 9.722, 22.397], [1.73, 4.629, 14.204], [2.427, 9.767, 24.354], [2.429, 0.637, 22.881], [0.68, 7.0, 22.591], [9.429, 0.637, 22.879], [5.929, 2.076, 24.405], [5.929, 4.518, 24.356], [4.324, 3.081, 18.4], [9.572, 5.706, 20.778], [7.679, 3.221, 23.981], [4.18, 1.75, 22.591], [0.667, 4.477, 18.557], [4.179, 6.998, 22.594], [7.677, 4.473, 22.397], [2.426, 4.516, 24.357], [7.78, 4.78, 20.292], [9.43, 5.886, 22.881], [5.568, 9.916, 17.515], [1.584, 7.04, 17.863], [3.78, 10.047, 16.434], [2.725, 1.715, 18.821], [4.365, 4.226, 20.186], [9.429, 4.515, 24.354], [2.528, 0.502, 20.772], [7.411, 1.63, 19.835], [5.93, 9.767, 24.354], [1.147, 7.004, 19.726], [0.663, 3.794, 20.369], [4.179, 3.221, 23.982], [5.468, 6.874, 14.763], [3.887, 9.779, 12.324], [7.565, 6.196, 18.864], [2.623, 4.991, 16.796], [8.99, 3.15, 20.05], [4.28, 3.099, 15.589], [7.928, 9.907, 15.294], [8.07, 0.934, 11.441], [1.476, 10.308, 18.301], [7.905, 8.706, 20.17], [10.228, 3.708, 15.456], [1.892, 8.79, 16.521], [9.943, 2.508, 17.404], [5.56, 3.054, 13.465], [10.246, 8.47, 19.808], [7.421, 2.636, 17.972], [8.04, 8.649, 11.311], [5.6, 9.33, 14.208], [5.934, 8.043, 16.945], [6.28, 9.169, 9.289]]}, "run_times": ["melt and quench of 2 cells with the learned potential PET-MAD, 64 runs (164 atoms): 2,941 to 5,178 s each on 4 vCPUs (AMD EPYC, Intel Xeon).", "r²SCAN relaxation in VASP, 128 runs (164 atoms): 1,108 to 4,688 s each on 16 vCPUs (AMD EPYC, Intel Xeon).", "HSE06 single point in VASP, 4 runs (164 atoms): 1,620 to 2,258 s each on 16 vCPUs (AMD EPYC, Intel Xeon)."]}